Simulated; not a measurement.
{"formula": "NaBeZnAs2", "space_group": "C2/m", "property": "relaxed structure and formation energy", "method": {"name": "r²SCAN", "program": "dft", "known_error": "On compounds other than oxides and halides in our tests, it missed measured formation enthalpies by 0.06 eV per atom and volumes by 1.6% on average. Its competing phases and elements may have used any of our builds. Put on one zero, their energies agreed within 0.13 meV per atom in nine of ten, but about one magnetic run in fifty ended in another state."}, "notes": ["A learned potential took the relaxation's first steps, and DFT finished it. No distortion of lower symmetry was looked for, except any that an order of spins or orbitals brings, so the crystal may be unstable against one.", "The hull is built from a list of measured and predicted phases of these elements, in the same method. Most of those were relaxed by a learned potential and then loosely by DFT, which in a few left the potential's cell as it was.", "A label such as As1 counts that element's sites, in the structure's order.", "Our list of phases has no other structure of this formula, so none was compared."], "caution": "Some of these results are doubtful; see the notes after them.", "values": {"formation_energy_eV_per_atom": -0.367, "energy_above_hull_meV_per_atom": 51, "cohesive_energy_eV_per_atom": 2.78, "band_gap_eV": 0.49, "gap_is_direct": false, "least_direct_gap_eV": 0.88, "density_g_per_cm3": 4.49, "volume_Å3_per_atom": 18.28, "magnetic_order": "none", "dimensions_of_bonding": 3, "is_polar": false, "nearest_neighbours_Å": {"Be–As": 2.27, "Zn–As": 2.46, "Na–As": 2.98}, "neighbours": {"Na": "5 As (2 at 2.98, 2 at 2.99 and 1 at 3.17 Å) [distorted NaAs₅ square pyramid; 2 more As at 3.58 Å]", "Be": "4 As (1 at 2.27, 2 at 2.39 and 1 at 2.44 Å) and 2 Zn at 2.67 Å [BeAs₄, with angles of 90, 107, 115 and 116°]", "Zn": "4 As (2 at 2.46, 1 at 2.52 and 1 at 2.56 Å) and 2 Be at 2.67 Å [ZnAs₄ tetrahedron, angles 101 to 121°]", "As1": "2 Be at 2.27 and 2.44 Å, 3 Zn (2 at 2.46 and 1 at 2.56 Å) and 2 Na at 2.98 Å", "As2": "2 Be at 2.39 Å, 1 Zn at 2.52 Å, 1 As at 2.53 Å and 3 Na (2 at 2.99 and 1 at 3.17 Å)"}, "shortest_distances_of_other_pairs_Å": {"Zn–Zn": 3.18, "Na–Zn": 3.29, "Na–Be": 3.3, "Be–Be": 3.33, "Na–Na": 3.56}, "lowest_mixture_of_other_formulas": [{"formula": "NaBeAs", "space_group": "P6_3/mmc", "share_of_atoms": 0.45, "formation_energy_eV_per_atom": -0.533, "structure_is_from": "the Materials Project"}, {"formula": "NaZn4As3", "space_group": "R-3m", "share_of_atoms": 0.4, "formation_energy_eV_per_atom": -0.357, "structure_is_from": "the Materials Project"}, {"formula": "BeAs2", "space_group": "C2/c", "share_of_atoms": 0.15, "formation_energy_eV_per_atom": -0.238, "structure_is_by_analogy": true}], "energy_above_that_mixture_meV_per_atom": 51}, "structure": {"cell": {"a": 12.23, "b": 4.039, "c": 8.115, "beta": 114.23}, "sites": [["Na", "4i", 0.2042, 0, 0.1413], ["Be", "4i", 0.0141, 0, 0.7129], ["Zn", "4i", 0.3591, 0, 0.59], ["As", "4i", 0.1495, 0, 0.5885], ["As", "4i", 0.4565, 0, 0.1169]], "relaxed_in": "r²SCAN", "before_relaxation": {"source": "a calculated one from the Alexandria database", "space_group": "C2/m", "cell": {"a": 12.317, "b": 4.066, "c": 8.181, "beta": 113.85}, "sites": [["Na", "4i", 0.2039, 0, 0.1419], ["Be", "4i", 0.0121, 0, 0.713], ["Zn", "4i", 0.3591, 0, 0.5911], ["As", "4i", 0.1478, 0, 0.5885], ["As", "4i", 0.4557, 0, 0.1173]]}}, "notes_on_the_results": {"notes": ["With a gap as narrow as this crystal's, r²SCAN can put the wrong valley lowest, as it does in Ge.", "Through its 5 As, Na shares edges with 4 Na, 3 Be and 1 Zn, and corners with 4 Be and 7 Zn. Through its 4 As, Be shares edges with 3 Na, 1 Be and 2 Zn, and corners with 4 Na, 2 Be (Be–As–Be 115°) and 4 Zn. Through its 4 As, Zn shares edges with 1 Na, 2 Be and 2 Zn, and corners with 7 Na, 4 Be and 2 Zn (Zn–As–Zn 110°).", "The formation energy is relative to bcc Na, hcp Be, hcp Zn and black As (not its usual form).", "No moments survive from a start with parallel spins.", "The band gap is indirect, from the zone-boundary point k = (0, 0, 0.5) to a point near k = (0.74, 0.42, 0.09). The least direct gap lies at a point near k = (0.41, 0, −0.4). Here k is in the reciprocal axes of the conventional cell.", "In r²SCAN, a gap as narrow as this crystal's is often half the real one, or less."]}, "run_times": {"relaxation_and_ground_state": ["The learned potential PET-MAD, first guess at the structure, which DFT may not use (10 atoms): 16 s on 4 vCPUs (Intel Xeon).", "r²SCAN single point, 3 runs (10 atoms): from 17 s (240 k-points) to 21 s (288 k-points) on 4 vCPUs (Intel Xeon), summing to 58 s.", "r²SCAN relaxation (10 atoms, 108 k-points, 7 steps): 25 s on 16 vCPUs (Intel Xeon).", "r²SCAN single point with band energies (10 atoms, 120 k-points, bands at 227 k-points): 15 s on 16 vCPUs (Intel Xeon).", "r²SCAN single point with band energies, 2 runs (10 atoms, 120 k-points): 20 s (bands at 45 k-points) and 21 s (bands at 49 k-points) on 4 vCPUs (Intel Xeon).", "Together these used 18 vCPU-minutes."]}}